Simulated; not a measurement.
{"formula": "Ga2O(PO4)", "space_group": "P-1", "property": "spin–orbit splittings at the band edges", "method": {"name": "r²SCAN with spin–orbit coupling", "program": "dft", "known_error": "In our tests on 11 semiconductors with no atom heavier than tellurium, r²SCAN's split-off energies were typically 5% under the measured ones (in Carrier and Wei, arXiv:cond-mat/0403409), while its gaps are usually too narrow, and its spin splittings have had only one test against measurement (Sakano et al., arXiv:1205.3005)."}, "notes": ["The bands, and so the gap, were made self-consistent with spin–orbit coupling, with no atom moved.", "The crystal has an inversion, which with time reversal keeps every level twofold, so no band's spins are split.", "Coordinates of k are in the reciprocal axes of the conventional cell.", "The remaining notes are on the crystal's structure and ground state.", "The gap in r²SCAN is typically 20 to 30% too narrow, by our tests."], "structure": {"cell": {"a": 4.699, "b": 6.376, "c": 6.627, "alpha": 110.16, "beta": 105.3, "gamma": 101.5}, "sites": [["Ga", "2i", 0.0584, 0.3175, 0.4823], ["Ga", "2i", 0.3523, 0.8696, 0.2526], ["P", "2i", 0.3384, 0.317, 0.1115], ["O", "2i", 0.0765, 0.3031, 0.9129], ["O", "2i", 0.217, 0.1749, 0.2402], ["O", "2i", 0.2519, 0.9234, 0.5308], ["O", "2i", 0.4173, 0.7772, 0.9646], ["O", "2i", 0.4968, 0.582, 0.2894]], "relaxed_in": "r²SCAN", "starting_structure": "a guess, made by putting other elements into another crystal's structure, and relaxing or resizing it with learned potentials"}, "values": {"r²SCAN_gap_without_the_coupling_eV": 4.31, "r²SCAN_gap_with_the_coupling_eV": 4.31, "valence_top_at": "near k = (−0.29, 0.21, 0.5)", "conduction_bottom_at": "near k = (0.06, −0.43, 0.19)", "valence_spin_splitting_meV": 0, "valence_spin_splitting_coefficient_α_eV_Å": 0, "conduction_spin_splitting_meV": 0, "conduction_spin_splitting_coefficient_α_eV_Å": 0}, "ground_state": {"method": "r²SCAN", "program": "dft", "energy_above_hull_meV_per_atom": 62, "magnetic_order": "none"}, "notes_on_the_results": {"notes": ["Without the coupling, neither edge is a threefold level that lies clear of the other bands, so no split-off energy is given."]}, "run_times": {"this_property": ["r²SCAN+SOC single point with band energies (16 atoms, 60 k-points, with a search for the band edges over many further k-points): 18 s on 16 vCPUs (AMD EPYC)."]}}